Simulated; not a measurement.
{"formula": "Ti4AsTe5", "space_group": "C2/m", "property": "plasma frequency and Fermi velocity", "method": {"name": "r²SCAN", "program": "The DFT code and BoltzTraP2 26.3.1", "known_error": "In our tests on 28 metals, its plasma frequencies missed the measured ones by 13% in the median and were mostly too high, most of all in the magnets Fe and FeSn, at 1.7 and 2.6 times the measured."}, "notes": ["BoltzTraP2 interpolated the bands from 15806 irreducible k-points. The sums over the Fermi surface are at 300 K, without spin–orbit coupling. The plasma frequency is Drude's, unscreened. All electrons are taken to have one mean free path λ, which isn't calculated. Correlations that make electrons heavier are left out."], "structure": {"cell": {"a": 16.984, "b": 3.754, "c": 7.823, "beta": 102.18}, "sites": [["Ti", "4i", 0.1501, 0, 0.0739], ["Ti", "4i", 0.4988, 0, 0.2222], ["As", "2a", 0, 0, 0], ["Te", "2c", 0, 0, 0.5], ["Te", "4i", 0.3289, 0, 0.1738], ["Te", "4i", 0.3366, 0, 0.6652]], "relaxed_in": "r²SCAN", "starting_structure": "a calculated one from the Alexandria database"}, "values": {"plasma_frequency_eV": 2.02, "rms_fermi_velocity_1e5_m_per_s": 2.93, "resistivity_times_mean_free_path_1e-16_ohm_m2": 37.0, "lowest_plasma_frequency_eV": 1.16, "highest_plasma_frequency_eV": 2.87, "resistivity_times_mean_free_path_along_best_axis_1e-16_ohm_m2": 18.6, "resistivity_times_mean_free_path_along_worst_axis_1e-16_ohm_m2": 106}, "ground_state": {"method": "r²SCAN", "program": "dft", "energy_above_hull_meV_per_atom": 71, "magnetic_order": "none"}, "notes_on_the_results": {"notes": ["The plasma frequency is 2.87 eV along b, 1.63 at 2° from a and 1.16 at 2° from the normal to the ab plane, with a root mean square of 2.02. On their own k-mesh, these sums have 0.44 states per eV and atom at the Fermi level.", "The resistivity times λ is 18.6 × 10⁻¹⁶ Ω m² along b, 55.5 along a and 106 normal to the ab plane, with a harmonic mean of 37.0."]}, "run_times": {"this_property": ["r²SCAN single point with band energies, 36 runs (10 atoms, 192 k-points): from 9 s (bands at 82 k-points) to 62 s (bands at 832 k-points) on 16 vCPUs, summing to 15 min.", "BoltzTraP2, band interpolation and Boltzmann transport, 4 runs (10 atoms, 6 bands): from 4 s (82 irreducible k-points) to 27 s (1,968 irreducible k-points) on 4 vCPUs (AMD EPYC), summing to 40 s.", "BoltzTraP2, band interpolation and Boltzmann transport, 2 runs (10 atoms, 6 bands): 1.8 min (4,978 irreducible k-points) and 13 min (15,806 irreducible k-points) on 32 vCPUs (AMD EPYC).", "Together these used 12 vCPU-hours."]}}